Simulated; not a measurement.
{"formula": "Mg30ZnCrO32", "space_group": "P4/mmm", "property": "magnetic ground state among collinear orders", "method": {"name": "r²SCAN+U (U = 1 eV on Cr)", "program": "dft", "known_error": "On oxides and halides with a U in our tests, it told rightly whether a magnet has a net moment or is an antiferromagnet in 158 of 184, missed measured ordered moments by 0.3 μB on average, and gave an order to 10 of 11 that really have none. Its competing phases and elements may have used any of our builds. Put on one zero, their energies agreed within 0.13 meV per atom in nine of ten, but about one magnetic run in fifty ended in another state."}, "notes": ["The moments are spins alone, and a site's is that within a sphere whose radius is about 0.4 of its atom's shortest bond.", "A label such as O2 counts that element's sites, in the structure's order.", "In our tests on oxides, the gap in r²SCAN with a U missed measured ones by 0.5 eV on average, and was about as often too wide as too narrow."], "caution": "Some of these results are doubtful; see the notes after them.", "values": {"magnetic_order": "ferromagnetic", "kind_of_order_is_decided_in_this_method": false, "net_moment_μB_per_formula_unit": 4.0, "magnetisation_T": 0.078, "site_moments_μB": {"Cr": 3.16, "O2": 0.04}, "list_of_orders": [{"order": "spins opposed in all of the Cr–Cr pairs at 8.41 Å and all at 8.47 Å", "energy_meV_per_magnetic_atom": -0.1}, {"order": "spins opposed in half of the Cr–Cr pairs at 8.41 Å and all at 8.47 Å", "energy_meV_per_magnetic_atom": -0.1}, {"order": "spins opposed in none of the Cr–Cr pairs at 8.41 Å and all at 8.47 Å", "energy_meV_per_magnetic_atom": -0.1}, {"order": "parallel spins", "energy_meV_per_magnetic_atom": 0}]}, "structure": {"cell": {"a": 8.41, "c": 8.468}, "sites": [["Mg", "1a", 0, 0, 0], ["Mg", "1b", 0, 0, 0.5], ["Mg", "2e", 0, 0.5, 0.5], ["Mg", "2f", 0, 0.5, 0], ["Mg", "4j", 0.25, 0.25, 0], ["Mg", "4k", 0.2496, 0.2496, 0.5], ["Mg", "8s", 0.2502, 0, 0.2497], ["Mg", "8t", 0.2503, 0.5, 0.2474], ["Zn", "1c", 0.5, 0.5, 0], ["Cr", "1d", 0.5, 0.5, 0.5], ["O", "2g", 0, 0, 0.2506], ["O", "2h", 0.5, 0.5, 0.2357], ["O", "4i", 0, 0.5, 0.2516], ["O", "4l", 0.2491, 0, 0], ["O", "4m", 0.2502, 0, 0.5], ["O", "4n", 0.2426, 0.5, 0], ["O", "4o", 0.2506, 0.5, 0.5], ["O", "8r", 0.2503, 0.2503, 0.2503]], "relaxed_in": "r²SCAN+U (U = 1 eV on Cr)", "starting_structure": "a calculated one from the Materials Project"}, "ground_state": {"method": "r²SCAN+U", "program": "dft", "energy_above_hull_meV_per_atom": 27}, "notes_on_the_results": {"notes": ["By their coarse meshes of k-points, the list's energies can be several meV off.", "The magnetic order is undecided, since the lowest states are too close to rank with confidence. One of them has opposed spins and no net moment, and the values are for another. The spins lie 8.4 Å or more apart and hardly couple, so they would be paramagnetic at all but the lowest temperatures.", "No state is clearly lower than this one, of those found from six collinear starts. The list's distances and energies, per Cr, are from rougher runs with fewer k-points, on the structure relaxed from parallel spins. With the full k-points, and relaxed only where that promised a gain, the best other state lies 0.2 meV per Cr lower. That is so slight that parallel spins are shown by convention. The list leaves out further states, from 0.0 up.", "The electrons with a U may settle in several states, and this is the lowest that a search found in this cell."]}}